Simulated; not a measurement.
{"formula": "Ni2ZrGe", "space_group": "Cmcm", "property": "Bader charges", "method": {"name": "r²SCAN, with Bader's analysis of the density", "program": "our DFT code", "known_error": "In our tests on over 100 crystals, our DFT code's and VASP's mean charges of an element differed by 0.01 e in the median, and by about 0.3 e at most, in perchlorates, where our DFT code's match a calculation with all the electrons."}, "notes": ["A Bader charge is not an oxidation state: in a salt it's usually smaller, and in an alloy it also counts how the atoms share the space.", "Our own script averages the atoms' charges, and gives any maximum of the density on a bond between two like atoms of a non-metal or metalloid to those atoms.", "Electrons between the atoms, as in an electride, count as an atom's unless the density has a maximum there."], "values": {"mean_charges_e": {"Ni": -0.56, "Zr": 1.65, "Ge": -0.53}, "mean_basin_volumes_Å3": {"Ni": 14.0, "Zr": 13.5, "Ge": 15.6}}, "structure": {"cell": {"a": 3.717, "b": 9.526, "c": 6.435}, "sites": [["Ni", "8f", 0, 0.1306, 0.0549], ["Zr", "4c", 0, 0.4377, 0.25], ["Ge", "4c", 0, 0.7227, 0.25]], "relaxed_in": "r²SCAN", "starting_structure": "a calculated one from the Alexandria database"}, "ground_state": {"method": "r²SCAN", "program": "our DFT code", "energy_above_hull_meV_per_atom": 75, "magnetic_order": "none"}, "notes_on_the_results": {"notes": ["The remaining notes are on the crystal's structure and ground state.", "Another structure of this formula, one from Alexandria in space group P6_3/mmc, lies 43 meV per atom below the crystal."]}, "run_times": {"this_property": ["Our DFT code, r²SCAN single point with Bader charges (8 atoms, 800 k-points): 44 s on 4 vCPUs (Intel Xeon)."]}}